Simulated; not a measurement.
{"formula": "NbNiAuZn", "space_group": "P4mm", "property": "orbital make-up of the electronic states", "method": {"name": "r²SCAN, with Löwdin's projections of the states", "program": "our DFT code", "known_error": "In our tests on 61 crystals, our DFT code and VASP agreed within 0.05 eV on a centre and 1 point on a share nine times in ten, but another choice of orbitals often changes a share by 10 to 60% of itself, and typically moves a centre by 0.1 eV, or by 0.3 for an early metal's d and 0.7 for a metal's p."}, "notes": ["Our DFT code projects the states on free atoms' orbitals, made orthogonal by Löwdin's method, and our own script averages over energy, so counts and shares are approximate.", "A shell's centre is the mean energy of the middle 80% of its filled states, over all its element's atoms, and its marks are the means around their 10% and 90% points. Its count includes its share of the bonds, so a formally empty shell has one too.", "In our tests against measurement (in arXiv:1505.05245 and arXiv:2007.11150), r²SCAN put the d states of Zn and Cd 1.6 to 3.2 eV too high.", "Energies are from the Fermi level, and states are counted down to −12 eV, or −17 for Nb 4d and Zn 3d. A shell may have gaps between its marks, so its centre is a mean and needn't be a level. Weight in a distant band can pull a mark far out, and the centre too.", "Densities of states are of both spins, and are converged to about 5%, except beside narrow peaks and in dips. Those at the Fermi level are averaged over about 0.1 eV, so beside a steep edge they take in its tail.", "The rest of the states lies in shells that aren't named, such as most elements' outer s, or in no orbital, as between the atoms. Most metals' empty p shells aren't projected on, so their neighbours' counts and shares take in part of that weight.", "These states are calculated without spin–orbit coupling, which would split Au 5d."], "values": {"filled_shells": {"Nb 4d": {"electrons_per_atom": 4.4, "centre_eV": -2.41, "lower_mark_eV": -5.4, "upper_mark_eV": -0.4}, "Ni 3d": {"electrons_per_atom": 8.9, "centre_eV": -2.19, "lower_mark_eV": -3.4, "upper_mark_eV": -1.0}, "Au 5d": {"electrons_per_atom": 9.7, "centre_eV": -5.33, "lower_mark_eV": -7.1, "upper_mark_eV": -3.4}, "Zn 3d": {"electrons_per_atom": 10.0, "centre_eV": -7.66, "lower_mark_eV": -8.1, "upper_mark_eV": -6.7}}, "states_at_the_fermi_level_per_eV_per_atom": 0.68, "mean_states_per_eV_per_atom_in_ranges_from_the_fermi_level": {"−1.5 to 0 eV": 0.7, "−0.3 to 0 eV": 0.6, "0 to 0.3 eV": 0.77, "0 to 1.5 eV": 0.51}, "shares_at_the_fermi_level_percent": {"Nb 4d": 42, "Ni 3d": 29, "Au 5d": 5, "the rest": 23}, "states_at_the_fermi_level_per_eV_per_atom_of_its_element": {"Nb 4d": 1.15, "Ni 3d": 0.8, "Au 5d": 0.13, "Zn 3d": 0.008}}, "structure": {"cell": {"a": 2.846, "c": 7.226}, "sites": [["Nb", "1a", 0, 0, 0], ["Ni", "1b", 0.5, 0.5, 0.2399], ["Au", "1b", 0.5, 0.5, 0.7026], ["Zn", "1a", 0, 0, 0.4387]], "relaxed_in": "r²SCAN", "starting_structure": "a calculated one from the Alexandria database"}, "ground_state": {"method": "r²SCAN", "program": "our DFT code", "energy_above_hull_meV_per_atom": 35, "magnetic_order": "none"}, "notes_on_the_results": {"notes": ["Within 1.5 eV of the Fermi level the density of states, per eV and atom and averaged over about 0.1 eV, is highest (0.99) at the lower end of that range. Within 1.5 eV of the Fermi level it is lowest (0.32) at +0.85 eV."]}, "run_times": {"this_property": ["Our DFT code, r²SCAN single point with density of states (4 atoms, 720 k-points, 4,761-point k-mesh for the density of states): 36 s on 4 vCPUs (AMD EPYC)."]}}